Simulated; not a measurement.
{"formula": "Al3C", "space_group": "R-3m", "property": "plasma frequency and Fermi velocity", "method": {"name": "r²SCAN", "program": "The DFT code and BoltzTraP2 26.3.1", "known_error": "In our tests on 28 metals, its plasma frequencies missed the measured ones by 13% in the median and were mostly too high, most of all in the magnets Fe and FeSn, at 1.7 and 2.6 times the measured."}, "notes": ["BoltzTraP2 interpolated the bands from 1008 irreducible k-points. The sums over the Fermi surface are at 300 K, without spin–orbit coupling. The plasma frequency is Drude's, unscreened. All electrons are taken to have one mean free path λ, which isn't calculated. Correlations that make electrons heavier are left out."], "structure": {"cell": {"a": 3.049, "c": 19.886}, "sites": [["Al", "3a", 0, 0, 0], ["Al", "6c", 0, 0, 0.219], ["C", "3b", 0, 0, 0.5]], "relaxed_in": "r²SCAN", "starting_structure": "a calculated one from the Alexandria database"}, "values": {"plasma_frequency_eV": 6.9, "rms_fermi_velocity_1e5_m_per_s": 10.1, "resistivity_times_mean_free_path_1e-16_ohm_m2": 11.2, "lowest_plasma_frequency_eV": 5.44, "highest_plasma_frequency_eV": 7.53, "resistivity_times_mean_free_path_along_best_axis_1e-16_ohm_m2": 10.1, "resistivity_times_mean_free_path_along_worst_axis_1e-16_ohm_m2": 14.5}, "ground_state": {"method": "r²SCAN", "program": "dft", "energy_above_hull_meV_per_atom": 119, "magnetic_order": "none"}, "notes_on_the_results": {"notes": ["The plasma frequency is 7.53 eV in the ab plane and 5.44 along c, with a root mean square of 6.90. On their own k-mesh, these sums have 0.24 states per eV and atom at the Fermi level.", "The resistivity times λ is 10.1 × 10⁻¹⁶ Ω m² in the ab plane and 14.5 along c, with a harmonic mean of 11.2."]}, "run_times": {"this_property": ["r²SCAN single point with band energies, 5 runs (4 atoms, 1,024 k-points): from 6 s (bands at 144 k-points) to 8 s (bands at 320 k-points) on 4 vCPUs (AMD EPYC), summing to 35 s.", "BoltzTraP2, band interpolation and Boltzmann transport, 3 runs (4 atoms, 2 bands): from 7 s (144 irreducible k-points) to 8 s (1,008 irreducible k-points) on 4 vCPUs (Intel Xeon), summing to 23 s.", "Together these used 3.9 vCPU-minutes."]}}